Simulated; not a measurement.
{"formula": "Y2Si4CN6", "space_group": "P2_1/c", "property": "infrared spectrum", "method": {"name": "r²SCAN, from the harmonic vibrations at Γ and the Born charges", "program": "dft", "known_error": "In our tests of r²SCAN on 200 measured infrared and Raman lines of 41 crystals, half of the frequencies were within 1.6% and nine in ten within 7%, soft ones worst, but no intensity was compared with a measurement."}, "notes": ["By symmetry, the optical modes are 39Ag + 39Bg, seen in Raman spectra alone; and 38Au + 37Bu, seen in infrared spectra alone.", "Only a few kinds of bond are examined in naming a mode's motion, so it may also stretch others.", "The lines are at their harmonic, transverse frequencies. Stability away from Γ wasn't calculated. Intensities are areas, averaged over directions and for a mole of the formula as it's written. A relative one has the largest as 100, and is null where symmetry forbids the line. Brackets give the direction of the field that is absorbed. Only the main shares of the kinetic energy are given.", "The remaining notes are on the crystal's structure and ground state.", "The gap in r²SCAN is typically 20 to 30% too narrow, by our tests."], "caution": "Some of these results are doubtful; see the notes after them.", "structure": {"cell": {"a": 5.921, "b": 9.922, "c": 11.882, "beta": 119.63}, "sites": [["Y", "4e", 0.1562, 0.0875, 0.4185], ["Y", "4e", 0.1703, 0.066, 0.9053], ["Si", "4e", 0.1772, 0.2276, 0.659], ["Si", "4e", 0.2993, 0.706, 0.8238], ["Si", "4e", 0.3362, 0.7119, 0.5792], ["Si", "4e", 0.495, 0.5205, 0.2496], ["C", "4e", 0.4762, 0.7085, 0.2466], ["N", "4e", 0.0037, 0.2097, 0.0018], ["N", "4e", 0.0184, 0.2378, 0.2455], ["N", "4e", 0.2015, 0.054, 0.6371], ["N", "4e", 0.2603, 0.5361, 0.7788], ["N", "4e", 0.4405, 0.5441, 0.6016], ["N", "4e", 0.4614, 0.7155, 0.9901]], "relaxed_in": "r²SCAN", "starting_structure": "a calculated one from the Materials Project"}, "values": {"infrared_active_lines": 75, "strongest_line_cm-1": 777, "its_intensity_km_per_mol": 2715, "total_intensity_km_per_mol": 17406, "highest_polar_longitudinal_frequency_cm-1": 1035, "lines": [{"frequency_cm-1": 72, "symmetry": "Ag", "relative_intensity": null, "raman_active": true, "kinetic_energy": "Y 44%, N 38%, Si 16%"}, {"frequency_cm-1": 75, "symmetry": "Bg", "relative_intensity": null, "raman_active": true, "kinetic_energy": "Y 75%, N 19%"}, {"frequency_cm-1": 84, "symmetry": "Bu (⊥ b)", "relative_intensity": 3, "raman_active": false, "kinetic_energy": "Y 78%, N 17%"}, {"frequency_cm-1": 88, "symmetry": "Ag", "relative_intensity": null, "raman_active": true, "kinetic_energy": "Y 47%, N 40%"}, {"frequency_cm-1": 98, "symmetry": "Au (∥ b)", "relative_intensity": 6, "raman_active": false, "kinetic_energy": "Y 63%, N 25%"}, {"frequency_cm-1": 110, "symmetry": "Au (∥ b)", "relative_intensity": 2, "raman_active": false, "kinetic_energy": "Y 86%"}, {"frequency_cm-1": 112, "symmetry": "Bg", "relative_intensity": null, "raman_active": true, "kinetic_energy": "Y 67%, N 24%"}, {"frequency_cm-1": 114, "symmetry": "Ag", "relative_intensity": null, "raman_active": true, "kinetic_energy": "Y 82%"}, {"frequency_cm-1": 126, "symmetry": "Au (∥ b)", "relative_intensity": 0, "raman_active": false, "kinetic_energy": "Y 89%"}, {"frequency_cm-1": 129, "symmetry": "Ag", "relative_intensity": null, "raman_active": true, "kinetic_energy": "Y 66%, Si 16%, N 15%"}, {"frequency_cm-1": 132, "symmetry": "Bu (⊥ b)", "relative_intensity": 0, "raman_active": false, "kinetic_energy": "Y 93%"}, {"frequency_cm-1": 149, "symmetry": "Bg", "relative_intensity": null, "raman_active": true, "kinetic_energy": "Y 79%"}, {"frequency_cm-1": 149, "symmetry": "Ag", "relative_intensity": null, "raman_active": true, "kinetic_energy": "Y 43%, Si 29%, N 26%"}, {"frequency_cm-1": 152, "symmetry": "Au (∥ b)", "relative_intensity": 4, "raman_active": false, "kinetic_energy": "Y 70%, N 19%"}, {"frequency_cm-1": 154, "symmetry": "Bg", "relative_intensity": null, "raman_active": true, "kinetic_energy": "Y 82%"}, {"frequency_cm-1": 155, "symmetry": "Bu (⊥ b)", "relative_intensity": 2, "raman_active": false, "kinetic_energy": "Y 75%, N 16%"}, {"frequency_cm-1": 168, "symmetry": "Bu (⊥ b)", "relative_intensity": 4, "raman_active": false, "kinetic_energy": "Y 44%, N 41%"}, {"frequency_cm-1": 170, "symmetry": "Ag", "relative_intensity": null, "raman_active": true, "kinetic_energy": "Y 82%"}, {"frequency_cm-1": 175, "symmetry": "Au (∥ b)", "relative_intensity": 0, "raman_active": false, "kinetic_energy": "Y 90%"}, {"frequency_cm-1": 182, "symmetry": "Bg", "relative_intensity": null, "raman_active": true, "kinetic_energy": "Y 96%"}, {"frequency_cm-1": 188, "symmetry": "Ag", "relative_intensity": null, "raman_active": true, "kinetic_energy": "Y 45%, Si 31%, N 21%"}, {"frequency_cm-1": 199, "symmetry": "Bu (⊥ b)", "relative_intensity": 14, "raman_active": false, "kinetic_energy": "Y 50%, N 24%, Si 23%"}, {"frequency_cm-1": 206, "symmetry": "Bg", "relative_intensity": null, "raman_active": true, "kinetic_energy": "Y 89%"}, {"frequency_cm-1": 212, "symmetry": "Bu (⊥ b)", "relative_intensity": 5, "raman_active": false, "kinetic_energy": "Y 72%"}, {"frequency_cm-1": 213, "symmetry": "Ag", "relative_intensity": null, "raman_active": true, "kinetic_energy": "Y 52%, Si 22%, N 22%"}, {"frequency_cm-1": 218, "symmetry": "Au (∥ b)", "relative_intensity": 4, "raman_active": false, "kinetic_energy": "Y 66%, N 19%"}, {"frequency_cm-1": 222, "symmetry": "Bg", "relative_intensity": null, "raman_active": true, "kinetic_energy": "Y 45%, Si 31%, N 21%"}, {"frequency_cm-1": 223, "symmetry": "Ag", "relative_intensity": null, "raman_active": true, "kinetic_energy": "Si 40%, N 34%, Y 23%"}, {"frequency_cm-1": 227, "symmetry": "Bu (⊥ b)", "relative_intensity": 3, "raman_active": false, "kinetic_energy": "Y 45%, N 32%, Si 21%"}, {"frequency_cm-1": 234, "symmetry": "Ag", "relative_intensity": null, "raman_active": true, "kinetic_energy": "Y 55%, Si 26%, N 15%"}, {"frequency_cm-1": 235, "symmetry": "Bg", "relative_intensity": null, "raman_active": true, "kinetic_energy": "N 58%, Si 29%"}, {"frequency_cm-1": 239, "symmetry": "Au (∥ b)", "relative_intensity": 0, "raman_active": false, "kinetic_energy": "Si 40%, Y 30%, N 27%"}, {"frequency_cm-1": 257, "symmetry": "Ag", "relative_intensity": null, "raman_active": true, "kinetic_energy": "Si 47%, N 35%, Y 16%"}, {"frequency_cm-1": 257, "symmetry": "Au (∥ b)", "relative_intensity": 0, "raman_active": false, "kinetic_energy": "N 59%, Si 31%"}, {"frequency_cm-1": 261, "symmetry": "Bu (⊥ b)", "relative_intensity": 1, "raman_active": false, "kinetic_energy": "N 63%, Si 21%"}, {"frequency_cm-1": 269, "symmetry": "Ag", "relative_intensity": null, "raman_active": true, "kinetic_energy": "N 45%, Si 37%, Y 17%"}, {"frequency_cm-1": 273, "symmetry": "Au (∥ b)", "relative_intensity": 0, "raman_active": false, "kinetic_energy": "N 54%, Si 40%"}, {"frequency_cm-1": 278, "symmetry": "Bu (⊥ b)", "relative_intensity": 0, "raman_active": false, "kinetic_energy": "N 48%, Si 44%"}, {"frequency_cm-1": 279, "symmetry": "Bg", "relative_intensity": null, "raman_active": true, "kinetic_energy": "N 70%, Si 27%"}, {"frequency_cm-1": 291, "symmetry": "Bg", "relative_intensity": null, "raman_active": true, "kinetic_energy": "N 51%, Si 37%"}, {"frequency_cm-1": 296, "symmetry": "Bu (⊥ b)", "relative_intensity": 0, "raman_active": false, "kinetic_energy": "N 58%, Si 40%"}, {"frequency_cm-1": 304, "symmetry": "Bg", "relative_intensity": null, "raman_active": true, "kinetic_energy": "Si 48%, N 45%"}, {"frequency_cm-1": 308, "symmetry": "Au (∥ b)", "relative_intensity": 0, "raman_active": false, "kinetic_energy": "N 49%, Si 38%"}, {"frequency_cm-1": 319, "symmetry": "Au (∥ b)", "relative_intensity": 0, "raman_active": false, "kinetic_energy": "N 54%, Si 36%"}, {"frequency_cm-1": 330, "symmetry": "Bg", "relative_intensity": null, "raman_active": true, "kinetic_energy": "N 45%, Si 39%, Y 15%"}, {"frequency_cm-1": 333, "symmetry": "Ag", "relative_intensity": null, "raman_active": true, "kinetic_energy": "N 53%, Si 41%"}, {"frequency_cm-1": 334, "symmetry": "Au (∥ b)", "relative_intensity": 0, "raman_active": false, "kinetic_energy": "Si 54%, N 36%"}, {"frequency_cm-1": 346, "symmetry": "Au (∥ b)", "relative_intensity": 2, "raman_active": false, "kinetic_energy": "Si 48%, N 42%"}, {"frequency_cm-1": 349, "symmetry": "Ag", "relative_intensity": null, "raman_active": true, "kinetic_energy": "Si 47%, N 47%"}, {"frequency_cm-1": 354, "symmetry": "Bg", "relative_intensity": null, "raman_active": true, "kinetic_energy": "N 59%, Si 34%"}, {"frequency_cm-1": 358, "symmetry": "Bu (⊥ b)", "relative_intensity": 8, "raman_active": false, "kinetic_energy": "N 52%, Si 45%"}, {"frequency_cm-1": 365, "symmetry": "Bg", "relative_intensity": null, "raman_active": true, "kinetic_energy": "Si 62%, N 33%"}, {"frequency_cm-1": 368, "symmetry": "Au (∥ b)", "relative_intensity": 1, "raman_active": false, "kinetic_energy": "N 51%, Si 46%"}, {"frequency_cm-1": 376, "symmetry": "Bu (⊥ b)", "relative_intensity": 5, "raman_active": false, "kinetic_energy": "Si 56%, N 41%"}, {"frequency_cm-1": 377, "symmetry": "Ag", "relative_intensity": null, "raman_active": true, "kinetic_energy": "N 54%, Si 39%"}, {"frequency_cm-1": 378, "symmetry": "Bg", "relative_intensity": null, "raman_active": true, "kinetic_energy": "Si 70%, N 27%"}, {"frequency_cm-1": 391, "symmetry": "Bu (⊥ b)", "relative_intensity": 7, "raman_active": false, "kinetic_energy": "Si 55%, N 41%"}, {"frequency_cm-1": 395, "symmetry": "Ag", "relative_intensity": null, "raman_active": true, "kinetic_energy": "N 48%, Si 47%"}, {"frequency_cm-1": 398, "symmetry": "Bg", "relative_intensity": null, "raman_active": true, "kinetic_energy": "Si 70%, N 26%"}, {"frequency_cm-1": 404, "symmetry": "Bu (⊥ b)", "relative_intensity": 20, "raman_active": false, "kinetic_energy": "Si 50%, N 45%"}, {"frequency_cm-1": 405, "symmetry": "Au (∥ b)", "relative_intensity": 9, "raman_active": false, "kinetic_energy": "N 55%, Si 42%"}, {"frequency_cm-1": 414, "symmetry": "Au (∥ b)", "relative_intensity": 2, "raman_active": false, "kinetic_energy": "Si 48%, N 46%"}, {"frequency_cm-1": 414, "symmetry": "Bg", "relative_intensity": null, "raman_active": true, "kinetic_energy": "Si 67%, N 28%"}, {"frequency_cm-1": 416, "symmetry": "Ag", "relative_intensity": null, "raman_active": true, "kinetic_energy": "N 59%, Si 37%"}, {"frequency_cm-1": 418, "symmetry": "Bu (⊥ b)", "relative_intensity": 10, "raman_active": false, "kinetic_energy": "Si 59%, N 34%"}, {"frequency_cm-1": 423, "symmetry": "Bu (⊥ b)", "relative_intensity": 9, "raman_active": false, "kinetic_energy": "Si 58%, N 28%"}, {"frequency_cm-1": 433, "symmetry": "Ag", "relative_intensity": null, "raman_active": true, "kinetic_energy": "N 58%, Si 40%"}, {"frequency_cm-1": 434, "symmetry": "Au (∥ b)", "relative_intensity": 2, "raman_active": false, "kinetic_energy": "N 53%, Si 43%"}, {"frequency_cm-1": 444, "symmetry": "Bg", "relative_intensity": null, "raman_active": true, "kinetic_energy": "Si 48%, N 44%"}, {"frequency_cm-1": 447, "symmetry": "Bg", "relative_intensity": null, "raman_active": true, "kinetic_energy": "N 53%, Si 45%"}, {"frequency_cm-1": 450, "symmetry": "Bu (⊥ b)", "relative_intensity": 6, "raman_active": false, "kinetic_energy": "Si 51%, N 42%"}, {"frequency_cm-1": 460, "symmetry": "Au (∥ b)", "relative_intensity": 1, "raman_active": false, "kinetic_energy": "N 57%, Si 40%"}, {"frequency_cm-1": 462, "symmetry": "Ag", "relative_intensity": null, "raman_active": true, "kinetic_energy": "N 55%, Si 42%"}, {"frequency_cm-1": 464, "symmetry": "Bu (⊥ b)", "relative_intensity": 5, "raman_active": false, "kinetic_energy": "N 63%, Si 34%"}, {"frequency_cm-1": 473, "symmetry": "Bg", "relative_intensity": null, "raman_active": true, "kinetic_energy": "N 51%, Si 38%"}, {"frequency_cm-1": 489, "symmetry": "Ag", "relative_intensity": null, "raman_active": true, "kinetic_energy": "N 59%, Si 36%"}, {"frequency_cm-1": 490, "symmetry": "Bu (⊥ b)", "relative_intensity": 0, "raman_active": false, "kinetic_energy": "N 60%, Si 37%"}, {"frequency_cm-1": 495, "symmetry": "Au (∥ b)", "relative_intensity": 7, "raman_active": false, "kinetic_energy": "Si 55%, N 39%"}, {"frequency_cm-1": 522, "symmetry": "Bu (⊥ b)", "relative_intensity": 3, "raman_active": false, "kinetic_energy": "N 76%, Si 23%"}, {"frequency_cm-1": 526, "symmetry": "Bg", "relative_intensity": null, "raman_active": true, "kinetic_energy": "Si 52%, N 40%"}, {"frequency_cm-1": 526, "symmetry": "Au (∥ b)", "relative_intensity": 0, "raman_active": false, "kinetic_energy": "N 53%, Si 43%"}, {"frequency_cm-1": 535, "symmetry": "Bg", "relative_intensity": null, "raman_active": true, "kinetic_energy": "N 75%, Si 22%"}, {"frequency_cm-1": 542, "symmetry": "Bg", "relative_intensity": null, "raman_active": true, "kinetic_energy": "N 78%, Si 19%"}, {"frequency_cm-1": 542, "symmetry": "Ag", "relative_intensity": null, "raman_active": true, "kinetic_energy": "N 82%, Si 18%"}, {"frequency_cm-1": 547, "symmetry": "Au (∥ b)", "relative_intensity": 0, "raman_active": false, "kinetic_energy": "Si 48%, N 45%"}, {"frequency_cm-1": 548, "symmetry": "Ag", "relative_intensity": null, "raman_active": true, "kinetic_energy": "N 72%, Si 26%"}, {"frequency_cm-1": 556, "symmetry": "Au (∥ b)", "relative_intensity": 0, "raman_active": false, "kinetic_energy": "N 74%, Si 26%"}, {"frequency_cm-1": 565, "symmetry": "Bu (⊥ b)", "relative_intensity": 5, "raman_active": false, "kinetic_energy": "N 69%, Si 28%"}, {"frequency_cm-1": 580, "symmetry": "Bg", "relative_intensity": null, "raman_active": true, "kinetic_energy": "Si 64%, N 30%"}, {"frequency_cm-1": 585, "symmetry": "Ag", "relative_intensity": null, "raman_active": true, "kinetic_energy": "Si 72%, N 27%"}, {"frequency_cm-1": 588, "symmetry": "Au (∥ b)", "relative_intensity": 2, "raman_active": false, "kinetic_energy": "Si 65%, N 34%"}, {"frequency_cm-1": 613, "symmetry": "Ag", "relative_intensity": null, "raman_active": true, "kinetic_energy": "Si 81%, N 17%"}, {"frequency_cm-1": 653, "symmetry": "Bu (⊥ b)", "relative_intensity": 2, "raman_active": false, "kinetic_energy": "Si 75%, N 23%"}, {"frequency_cm-1": 676, "symmetry": "Bg", "relative_intensity": null, "raman_active": true, "kinetic_energy": "N 59%, Si 28%", "motion": "stretches Si–N"}, {"frequency_cm-1": 677, "symmetry": "Au (∥ b)", "relative_intensity": 9, "raman_active": false, "kinetic_energy": "N 65%, Si 27%", "motion": "stretches Si–N"}, {"frequency_cm-1": 685, "symmetry": "Bu (⊥ b)", "relative_intensity": 1, "raman_active": false, "kinetic_energy": "N 55%, Si 32%", "motion": "stretches Si–N"}, {"frequency_cm-1": 688, "symmetry": "Ag", "relative_intensity": null, "raman_active": true, "kinetic_energy": "N 48%, Si 40%", "motion": "stretches Si–N"}, {"frequency_cm-1": 691, "symmetry": "Au (∥ b)", "relative_intensity": 5, "raman_active": false, "kinetic_energy": "N 55%, Si 39%", "motion": "stretches Si–N"}, {"frequency_cm-1": 697, "symmetry": "Bg", "relative_intensity": null, "raman_active": true, "kinetic_energy": "N 93%"}, {"frequency_cm-1": 699, "symmetry": "Bu (⊥ b)", "relative_intensity": 2, "raman_active": false, "kinetic_energy": "N 59%, Si 37%", "motion": "stretches Si–N"}, {"frequency_cm-1": 704, "symmetry": "Ag", "relative_intensity": null, "raman_active": true, "kinetic_energy": "N 57%, Si 31%", "motion": "stretches Si–N"}, {"frequency_cm-1": 704, "symmetry": "Au (∥ b)", "relative_intensity": 43, "raman_active": false, "kinetic_energy": "N 53%, Si 33%", "motion": "stretches Si–N"}, {"frequency_cm-1": 705, "symmetry": "Au (∥ b)", "relative_intensity": 7, "raman_active": false, "kinetic_energy": "N 63%, Si 29%"}, {"frequency_cm-1": 712, "symmetry": "Bu (⊥ b)", "relative_intensity": 1, "raman_active": false, "kinetic_energy": "N 74%, Si 18%"}, {"frequency_cm-1": 728, "symmetry": "Bg", "relative_intensity": null, "raman_active": true, "kinetic_energy": "N 62%, Si 35%", "motion": "stretches Si–N"}, {"frequency_cm-1": 728, "symmetry": "Bu (⊥ b)", "relative_intensity": 16, "raman_active": false, "kinetic_energy": "Si 43%, N 38%, C 19%"}, {"frequency_cm-1": 729, "symmetry": "Ag", "relative_intensity": null, "raman_active": true, "kinetic_energy": "N 59%, C 21%, Si 20%"}, {"frequency_cm-1": 730, "symmetry": "Au (∥ b)", "relative_intensity": 30, "raman_active": false, "kinetic_energy": "N 55%, Si 34%", "motion": "stretches Si–N"}, {"frequency_cm-1": 731, "symmetry": "Bg", "relative_intensity": null, "raman_active": true, "kinetic_energy": "N 50%, Si 39%", "motion": "stretches Si–N"}, {"frequency_cm-1": 732, "symmetry": "Bu (⊥ b)", "relative_intensity": 2, "raman_active": false, "kinetic_energy": "Si 43%, N 38%, C 20%", "motion": "stretches Si–N"}, {"frequency_cm-1": 736, "symmetry": "Ag", "relative_intensity": null, "raman_active": true, "kinetic_energy": "N 58%, Si 37%", "motion": "stretches Si–N"}, {"frequency_cm-1": 742, "symmetry": "Bg", "relative_intensity": null, "raman_active": true, "kinetic_energy": "N 39%, Si 35%, C 26%", "motion": "stretches Si–N"}, {"frequency_cm-1": 744, "symmetry": "Ag", "relative_intensity": null, "raman_active": true, "kinetic_energy": "N 48%, Si 45%", "motion": "stretches Si–N"}, {"frequency_cm-1": 756, "symmetry": "Au (∥ b)", "relative_intensity": 0, "raman_active": false, "kinetic_energy": "N 42%, Si 36%, C 22%", "motion": "stretches Si–N"}, {"frequency_cm-1": 761, "symmetry": "Bu (⊥ b)", "relative_intensity": 29, "raman_active": false, "kinetic_energy": "N 58%, C 26%, Si 16%"}, {"frequency_cm-1": 766, "symmetry": "Ag", "relative_intensity": null, "raman_active": true, "kinetic_energy": "C 40%, Si 30%, N 29%"}, {"frequency_cm-1": 771, "symmetry": "Au (∥ b)", "relative_intensity": 0, "raman_active": false, "kinetic_energy": "C 56%, Si 26%, N 18%"}, {"frequency_cm-1": 775, "symmetry": "Ag", "relative_intensity": null, "raman_active": true, "kinetic_energy": "C 56%, Si 24%, N 20%"}, {"frequency_cm-1": 777, "symmetry": "Bu (⊥ b)", "relative_intensity": 100, "raman_active": false, "kinetic_energy": "C 46%, Si 34%, N 20%"}, {"frequency_cm-1": 777, "symmetry": "Bg", "relative_intensity": null, "raman_active": true, "kinetic_energy": "C 43%, N 35%, Si 21%"}, {"frequency_cm-1": 790, "symmetry": "Bu (⊥ b)", "relative_intensity": 81, "raman_active": false, "kinetic_energy": "N 46%, Si 30%, C 24%", "motion": "stretches Si–N"}, {"frequency_cm-1": 791, "symmetry": "Bg", "relative_intensity": null, "raman_active": true, "kinetic_energy": "N 52%, C 29%, Si 19%"}, {"frequency_cm-1": 793, "symmetry": "Ag", "relative_intensity": null, "raman_active": true, "kinetic_energy": "N 47%, Si 37%, C 16%", "motion": "stretches Si–N"}, {"frequency_cm-1": 819, "symmetry": "Au (∥ b)", "relative_intensity": 1, "raman_active": false, "kinetic_energy": "N 50%, Si 32%, C 18%", "motion": "stretches Si–N"}, {"frequency_cm-1": 827, "symmetry": "Ag", "relative_intensity": null, "raman_active": true, "kinetic_energy": "N 75%, Si 24%", "motion": "stretches Si–N"}, {"frequency_cm-1": 830, "symmetry": "Bg", "relative_intensity": null, "raman_active": true, "kinetic_energy": "N 68%, Si 21%", "motion": "stretches Si–N"}, {"frequency_cm-1": 838, "symmetry": "Bu (⊥ b)", "relative_intensity": 22, "raman_active": false, "kinetic_energy": "N 73%, Si 20%", "motion": "stretches Si–N"}, {"frequency_cm-1": 848, "symmetry": "Bg", "relative_intensity": null, "raman_active": true, "kinetic_energy": "N 68%, Si 23%", "motion": "stretches Si–N"}, {"frequency_cm-1": 848, "symmetry": "Au (∥ b)", "relative_intensity": 0, "raman_active": false, "kinetic_energy": "N 69%, Si 24%", "motion": "stretches Si–N"}, {"frequency_cm-1": 851, "symmetry": "Ag", "relative_intensity": null, "raman_active": true, "kinetic_energy": "N 75%, Si 24%", "motion": "stretches Si–N"}, {"frequency_cm-1": 862, "symmetry": "Bu (⊥ b)", "relative_intensity": 31, "raman_active": false, "kinetic_energy": "N 77%, Si 20%", "motion": "stretches Si–N"}, {"frequency_cm-1": 864, "symmetry": "Bg", "relative_intensity": null, "raman_active": true, "kinetic_energy": "N 55%, C 25%, Si 20%", "motion": "stretches Si–N"}, {"frequency_cm-1": 869, "symmetry": "Ag", "relative_intensity": null, "raman_active": true, "kinetic_energy": "C 73%, N 18%"}, {"frequency_cm-1": 870, "symmetry": "Au (∥ b)", "relative_intensity": 6, "raman_active": false, "kinetic_energy": "C 77%, N 16%"}, {"frequency_cm-1": 882, "symmetry": "Au (∥ b)", "relative_intensity": 23, "raman_active": false, "kinetic_energy": "N 76%, Si 15%", "motion": "stretches Si–N"}, {"frequency_cm-1": 884, "symmetry": "Bu (⊥ b)", "relative_intensity": 0, "raman_active": false, "kinetic_energy": "N 71%, Si 20%", "motion": "stretches Si–N"}, {"frequency_cm-1": 886, "symmetry": "Ag", "relative_intensity": null, "raman_active": true, "kinetic_energy": "N 79%, Si 20%", "motion": "stretches Si–N"}, {"frequency_cm-1": 891, "symmetry": "Au (∥ b)", "relative_intensity": 15, "raman_active": false, "kinetic_energy": "N 74%, Si 19%", "motion": "stretches Si–N"}, {"frequency_cm-1": 897, "symmetry": "Bu (⊥ b)", "relative_intensity": 7, "raman_active": false, "kinetic_energy": "C 50%, N 32%, Si 17%"}, {"frequency_cm-1": 898, "symmetry": "Ag", "relative_intensity": null, "raman_active": true, "kinetic_energy": "N 79%, Si 15%", "motion": "stretches Si–N"}, {"frequency_cm-1": 910, "symmetry": "Bg", "relative_intensity": null, "raman_active": true, "kinetic_energy": "N 73%, Si 17%", "motion": "stretches Si–N"}, {"frequency_cm-1": 913, "symmetry": "Bu (⊥ b)", "relative_intensity": 12, "raman_active": false, "kinetic_energy": "N 66%, C 19%", "motion": "stretches Si–N"}, {"frequency_cm-1": 914, "symmetry": "Au (∥ b)", "relative_intensity": 5, "raman_active": false, "kinetic_energy": "N 78%, Si 19%", "motion": "stretches Si–N"}, {"frequency_cm-1": 914, "symmetry": "Bg", "relative_intensity": null, "raman_active": true, "kinetic_energy": "N 60%, Si 27%", "motion": "stretches Si–N"}, {"frequency_cm-1": 915, "symmetry": "Ag", "relative_intensity": null, "raman_active": true, "kinetic_energy": "N 84%", "motion": "stretches Si–N"}, {"frequency_cm-1": 919, "symmetry": "Au (∥ b)", "relative_intensity": 0, "raman_active": false, "kinetic_energy": "N 80%", "motion": "stretches Si–N"}, {"frequency_cm-1": 920, "symmetry": "Bg", "relative_intensity": null, "raman_active": true, "kinetic_energy": "N 74%, Si 20%", "motion": "stretches Si–N"}, {"frequency_cm-1": 940, "symmetry": "Bg", "relative_intensity": null, "raman_active": true, "kinetic_energy": "C 40%, N 36%, Si 24%", "motion": "stretches Si–N"}, {"frequency_cm-1": 955, "symmetry": "Bu (⊥ b)", "relative_intensity": 16, "raman_active": false, "kinetic_energy": "N 80%, Si 19%", "motion": "stretches Si–N"}, {"frequency_cm-1": 963, "symmetry": "Ag", "relative_intensity": null, "raman_active": true, "kinetic_energy": "N 83%, Si 16%", "motion": "stretches Si–N"}, {"frequency_cm-1": 968, "symmetry": "Bu (⊥ b)", "relative_intensity": 9, "raman_active": false, "kinetic_energy": "N 77%, Si 19%", "motion": "stretches Si–N"}, {"frequency_cm-1": 1013, "symmetry": "Bg", "relative_intensity": null, "raman_active": true, "kinetic_energy": "N 76%, Si 23%", "motion": "stretches Si–N"}, {"frequency_cm-1": 1019, "symmetry": "Au (∥ b)", "relative_intensity": 5, "raman_active": false, "kinetic_energy": "N 76%, Si 23%", "motion": "stretches Si–N"}]}, "ground_state": {"method": "r²SCAN", "program": "dft", "energy_above_hull_meV_per_atom": 0, "magnetic_order": "none"}, "notes_on_the_results": {"notes": ["The second strongest line, at 790 cm⁻¹, is 81% as strong as the strongest, so a small error could make them change places.", "The Born charges, as means over directions and each element's atoms, are 3.84 for Y, 3.08 for Si, −2.54 for C and −2.91 for N. A line's dipole needn't follow from the mean Born charges, since their principal values run from −3.63 to −2.01 for N."]}, "run_times": {"this_property": ["r²SCAN DFPT Γ-point phonons, permittivity and Born charges with their ground state (52 atoms, 16 k-points, further k-points of its own for the field's response): 3.5 min on 16 vCPUs (AMD EPYC)."]}}